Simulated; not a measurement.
{"formula": "Rb2CuCl3", "space_group": "Pnma", "property": "Seebeck coefficient against doping and temperature", "of": {"carriers": "electrons"}, "method": {"name": "Boltzmann equation at a constant relaxation time, on HSE06's bands with spin–orbit coupling, as our own script fitted them to its levels and r²SCAN's", "program": "The DFT code and BoltzTraP2 26.3.1", "known_error": "In our only tests with gaps over 1 eV in r²SCAN, on three oxides and TiCoSb, whose gaps reach 2.2 eV, it fell short of all 14 measured coefficients, typically by a third. Our checks add no k-points between the lines that a note describes, so a value can occasionally be off by several times what they show, above all where many bands cross near an edge, as in a supercell."}, "notes": ["Each mass is that of one parabolic band with as many electrons and the same conductivity or Seebeck coefficient.", "The values without an axis are for grains of all orientations side by side.", "While one sign of carrier conducts, the coefficient depends on how the relaxation time changes with energy, and not on its length. The second set of values has scattering in proportion to the density of states, which in doped crystals missed measurements by more, nearly always falling short, and sometimes had the wrong sign.", "The highest power factor is sought among the dopings of 10¹⁷ to 10²¹ per cm³ that give the coefficient the carriers' own sign, and leave the Fermi level within 0.5 eV of the gap.", "Doping only moves the Fermi level in the static crystal's bands, which is crude at 10²¹ per cm³. Phonon drag and polarons are left out, and whether the crystal can be so doped or so heated isn't calculated.", "The remaining notes are on the crystal's structure and ground state.", "r²SCAN binds monovalent Cu in halides too weakly against divalent Cu and the metal, by 0.3 to 0.5 eV for each Cu atom in our tests against measurement. So it makes the real CuCl, CuBr and CuI unstable, and halides with less Cu too stable.", "r²SCAN+rVV10 puts Cu's and Ag's filled d levels too high, so such a compound's gap is typically 1 to 2 eV too narrow, and can close."], "caution": "Some of these results are doubtful; see the notes after them.", "structure": {"cell": {"a": 12.412, "b": 4.136, "c": 12.903}, "sites": [["Rb", "4c", 0.0141, 0.25, 0.1727], ["Rb", "4c", 0.1718, 0.25, 0.5273], ["Cu", "4c", 0.2559, 0.25, 0.8088], ["Cl", "4c", 0.1401, 0.25, 0.9501], ["Cl", "4c", 0.274, 0.25, 0.2223], ["Cl", "4c", 0.4353, 0.25, 0.8607]], "relaxed_in": "r²SCAN+rVV10", "starting_structure": "a calculated one from the Materials Project"}, "values": {"net_doping_per_cm3": [1e+18, 1e+19, 1e+20, 1e+21], "seebeck_coefficient_microvolt_per_K": {"300 K": [-381, -192, -60, null], "600 K": [-472, -277, -111, null], "900 K": [-526, -330, -150, null]}, "seebeck_coefficient_with_scattering_by_density_of_states_microvolt_per_K": {"300 K": [-336, -152, -37, null], "600 K": [-424, -231, -76, null], "900 K": [-476, -280, -108, null]}, "seebeck_coefficient_by_axis_microvolt_per_K": {"a": {"300 K": [-381, -192, -64, null], "600 K": [-473, -279, -115, null], "900 K": [-528, -331, -150, null]}, "b": {"300 K": [-381, -193, -59, null], "600 K": [-472, -277, -111, null], "900 K": [-527, -331, -152, null]}, "c": {"300 K": [-380, -192, -56, null], "600 K": [-471, -276, -108, null], "900 K": [-524, -328, -148, null]}}, "conductivity_over_relaxation_time_1e18_per_ohm_m_s": {"300 K": [0.067, 0.67, 6.3, null], "600 K": [0.065, 0.65, 6.3, null], "900 K": [0.063, 0.63, 6.2, null]}, "conductivity_over_relaxation_time_by_axis_1e18_per_ohm_m_s": {"a": {"300 K": [0.058, 0.58, 5.4, null], "600 K": [0.057, 0.57, 5.6, null], "900 K": [0.056, 0.56, 5.5, null]}, "b": {"300 K": [0.081, 0.81, 7.6, null], "600 K": [0.079, 0.79, 7.6, null], "900 K": [0.077, 0.77, 7.5, null]}, "c": {"300 K": [0.062, 0.61, 5.8, null], "600 K": [0.06, 0.59, 5.6, null], "900 K": [0.058, 0.57, 5.5, null]}}, "fermi_level_above_the_conduction_band_bottom_eV": {"300 K": [-0.05, 0.02, 0.18, null], "600 K": [-0.15, -0.03, 0.17, null], "900 K": [-0.28, -0.09, 0.14, null]}, "conductivity_mass_in_electron_masses": {"300 K": [0.42, 0.42, 0.45, null], "600 K": [0.43, 0.43, 0.45, null], "900 K": [0.44, 0.45, 0.46, null]}, "seebeck_mass_in_electron_masses": {"300 K": [0.42, 0.42, 0.44, null], "600 K": [0.42, 0.42, 0.44, null], "900 K": [0.43, 0.43, 0.44, null]}, "highest_power_factor_over_relaxation_time_1e10_W_per_m_K2_s": {"300 K": 2.7, "600 K": 7.8, "900 K": 14}, "doping_at_that_power_factor_per_cm3": {"300 K": 2e+19, "600 K": 8e+19, "900 K": 1e+20}, "seebeck_coefficient_at_that_power_factor_microvolt_per_K": {"300 K": -132, "600 K": -122, "900 K": -137}, "gap_of_these_bands_eV": 3.89}, "ground_state": {"method": "r²SCAN+rVV10", "program": "dft", "energy_above_hull_meV_per_atom": 5, "magnetic_order": "none"}, "notes_on_the_results": {"notes": ["The bands are r²SCAN's, corrected by a fit to HSE06's own levels at 34 k-points. Near the edges the fit misses a point that is left out of it by about 2 meV, on average.", "The bands have a gap of 3.89 eV, against a gap of 2.50 eV in r²SCAN with spin–orbit coupling.", "The sums count the calculated bands' states within 1.2 eV of the band edges, with BoltzTraP2's limit on the Fermi function's argument (fd._FD_XMAX) set to 60. For the second set, our script finds the mean squared velocity at each energy in bins of 0.005 meV, on up to eight randomly shifted k-meshes.", "BoltzTraP2 interpolated the bands from 196 k-points that symmetry leaves distinct, and misses further points near the edges by about 1 meV. The crystal's lattice planes lie up to 12.9 Å apart, so each k-point near a band edge was put on a line of 12 across the zone, at right angles to those planes. As a check, the sums were repeated with lines of half as many, and with a Fourier series that is smoother from one line to the next, each time with other random shifts. That changes the given tables of Seebeck coefficients and conductivities by 3% or less, with a coefficient's size taken as at least 86 μV/K and at most 500.", "A null Seebeck coefficient at one doping is where the Fermi level would lie over 0.5 eV beyond the gap, which wasn't calculated."]}, "run_times": {"this_property": ["r²SCAN single point (24 atoms, 20 k-points): 19 s on 4 vCPUs (AMD EPYC).", "r²SCAN single point (24 atoms, 81 k-points): 14 s on 16 vCPUs (AMD EPYC).", "r²SCAN single point with band energies (24 atoms, 20 k-points, bands at 54 k-points): 26 s on 16 vCPUs (AMD EPYC).", "r²SCAN single point with band energies (24 atoms, 20 k-points, bands at 4 k-points): 21 s on 4 vCPUs (AMD EPYC).", "r²SCAN+SOC single point with band energies, 5 runs (24 atoms, 20 k-points): from 19 s (bands at 7 k-points) to 2.0 min (bands at 55 k-points) on 16 vCPUs (Intel Xeon), summing to 5.3 min.", "Gaussian-process model of a hybrid's correction to the bands, 3 runs: 1 to 2 s each on 4 vCPUs (Intel Xeon), summing to 5 s.", "HSE06+SOC single point with band energies, 5 runs (24 atoms, 6 k-points, bands at 6 k-points, light settings): 55 s to 2.9 min each on 32 vCPUs, summing to 11 min.", "r²SCAN+SOC single point with band energies, 2 runs (24 atoms, 20 k-points, bands at 56 k-points): 3.1 to 4.3 min each on 16 vCPUs (Intel Xeon).", "BoltzTraP2, band interpolation and Boltzmann transport, 3 runs (24 atoms, 24 bands): from 16 s (148 irreducible k-points) to 17 s (196 irreducible k-points) on 4 vCPUs (AMD EPYC), summing to 50 s.", "Together these used 9.5 vCPU-hours."]}}